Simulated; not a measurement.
{"formula": "C12H32Br2CuO10", "space_group": "P-1", "property": "Bader charges", "method": {"name": "r²SCAN+rVV10, with Bader's analysis of the density", "program": "our DFT code", "known_error": "In our tests on over 100 crystals, our DFT code's and VASP's mean charges of an element differed by 0.01 e in the median, and by about 0.3 e at most, in perchlorates, where our DFT code's match a calculation with all the electrons."}, "notes": ["Sites are numbered by element in the order of the structure's list, and are given only where an element's atoms differ by 0.05 e or more.", "A Bader charge is not an oxidation state: in a salt it's usually smaller, and in an alloy it also counts how the atoms share the space.", "Our own script averages the atoms' charges, and gives any maximum of the density on a bond between two like atoms of a non-metal or metalloid to those atoms.", "The remaining notes are on the crystal's structure and ground state.", "r²SCAN binds monovalent Cu in oxides too weakly against divalent Cu and the metal, by about 0.1 eV for each Cu atom in our test against measurement. So it makes Cu₂O unstable against CuO and Cu, though the real one is stable. r²SCAN binds monovalent Cu in halides too weakly against divalent Cu and the metal, by 0.3 to 0.5 eV for each Cu atom in our tests against measurement. So it makes the real CuCl, CuBr and CuI unstable, and halides with less Cu too stable.", "Without a U, the gap in r²SCAN+rVV10 of a compound with moments on an open d shell can be several times too narrow.", "r²SCAN+rVV10 can choose the wrong magnetic order, or give one to a crystal that really has none."], "caution": "The crystal's structure or ground state is in some doubt; see the notes after the results.", "values": {"mean_charges_e": {"Cu": 1.01, "H": 0.19, "C": 0.49, "O": -1.18, "Br": -0.59}, "charges_of_unlike_sites_e": {"H1": 0.04, "H2": 0.05, "H3": 0.04, "H4": 0.04, "H5": 0.66, "H6": 0.03, "H7": 0.65, "H8": 0.05, "H9": 0.04, "H10": 0.62, "H11": 0.07, "H12": 0.03, "H13": 0.63, "H14": 0.04, "H15": 0.03, "H16": 0.04, "O1": -1.26, "O2": -1.13, "O3": -1.23, "O4": -1.14, "O5": -1.14}, "mean_basin_volumes_Å3": {"Cu": 13.5, "H": 5.5, "C": 7.4, "O": 14.4, "Br": 39.7}}, "structure": {"cell": {"a": 7.113, "b": 8.261, "c": 9.855, "alpha": 73.8, "beta": 68.43, "gamma": 73.18}, "sites": [["Cu", "1a", 0, 0, 0], ["H", "2i", 0.0526, 0.9107, 0.4188], ["H", "2i", 0.0692, 0.736, 0.6642], ["H", "2i", 0.1821, 0.735, 0.326], ["H", "2i", 0.1642, 0.5588, 0.5704], ["H", "2i", 0.1957, 0.0648, 0.7139], ["H", "2i", 0.2545, 0.9881, 0.1486], ["H", "2i", 0.2325, 0.8623, 0.7825], ["H", "2i", 0.2696, 0.2876, 0.0999], ["H", "2i", 0.28, 0.4242, 0.295], ["H", "2i", 0.3154, 0.1387, 0.4711], ["H", "2i", 0.2776, 0.4852, 0.7918], ["H", "2i", 0.4874, 0.8843, 0.1941], ["H", "2i", 0.4352, 0.1968, 0.5451], ["H", "2i", 0.4588, 0.4804, 0.1171], ["H", "2i", 0.5325, 0.1794, 0.0788], ["H", "2i", 0.4925, 0.4889, 0.6253], ["C", "2i", 0.2055, 0.8368, 0.3663], ["C", "2i", 0.2095, 0.657, 0.6008], ["C", "2i", 0.326, 0.952, 0.2372], ["C", "2i", 0.3871, 0.2341, 0.1573], ["C", "2i", 0.3548, 0.5681, 0.6904], ["C", "2i", 0.4206, 0.3737, 0.2106], ["O", "2i", 0.1354, 0.9737, 0.7972], ["O", "2i", 0.3211, 0.103, 0.2822], ["O", "2i", 0.298, 0.1819, 0.5582], ["O", "2i", 0.3162, 0.7637, 0.4709], ["O", "2i", 0.4156, 0.6963, 0.7267], ["Br", "2i", 0.0387, 0.6937, 0.0739]], "relaxed_in": "r²SCAN+rVV10", "starting_structure": "a measured one from the Crystallography Open Database"}, "ground_state": {"method": "r²SCAN+rVV10", "program": "our DFT code", "energy_above_hull_meV_per_atom": 163, "magnetic_order": "ferromagnetic", "kind_of_order_is_decided_in_this_method": false}, "notes_on_the_results": {"notes": ["The remaining notes are on the crystal's structure and ground state.", "The crystal's relaxation moved far from the starting structure.", "Its volume ends 9% smaller than in the measured structure from which it began. The calculation leaves out thermal and zero-point expansion.", "The magnetic order is undecided, since the lowest states are too close to rank with confidence. The spins lie 7.1 Å or more apart and hardly couple, so they would be paramagnetic at all but the lowest temperatures.", "The gap depends on the order: in r²SCAN+rVV10 and on the same k-points, another state, with opposed spins and no net moment, has a gap that is 0.11 eV wider."]}, "run_times": {"this_property": ["Our DFT code, r²SCAN+rVV10 single point with Bader charges (57 atoms, 96 k-points, spin-polarised): 3.0 min on 16 vCPUs (Intel Xeon)."]}}